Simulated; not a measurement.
{"property": "hyperfine couplings of a paramagnetic defect, as ESR and ENDOR would see them", "host": "rock-salt MgO", "formula": "MgO", "defect": "Al on a site of Mg next to a vacancy of Mg", "symbol": "Al_Mg–v_Mg", "charge": 1, "spin_S": "1", "method": "Every coupling is calculated by DFT, and not measured, in the plane-wave PAW program VASP 6.6.1 (a patched build), with the tensors as in Szász, Hornos, Marsman and Gali (Phys. Rev. B 88, 075202). Each is under its method's name: the screened hybrid HSE06; DD-PBE0, an unscreened hybrid with a share of 1/ε∞ = 0.333 of exact exchange (with ε∞ from r²SCAN in our DFT code); the meta-GGA r²SCAN; or the GGA PBEsol. With less exact exchange a trapped carrier tends to spread further. The cell has 160 sites, on r²SCAN's lattice from our DFT code, with the Γ point alone, a cutoff of 405 eV and the PAW files Al_GW, Mg_pv and O. The starting structure and the spin came from an earlier search over sites, shapes and spins, in r²SCAN and HSE06 in our DFT code. HSE06 relaxed it at that spin, aiming at forces under 0.05 eV/Å. Each method was then made self-consistent at that one structure and spin, from HSE06's orbitals. The contact term includes VASP's perturbative term for the core's polarisation at O, which VASP finds with a GGA's potential in every method. It leaves out the frozen core's polarisation at Al and Mg. No zero-field splitting is given, since this method can't give one for spins on heavier atoms or on separate anions. The calculation is scalar-relativistic, with no spin–orbit coupling, and so has no g shift and no orbital term. It has no vibrations either. Nuclear spins, moments and abundances are from EasySpin's table, after Stone (IAEA INDC(NDS)-0658 and 0650).", "lab_check": "For nuclei other than transition-metal guests' own, the method passed its check against 73 measured couplings of 45 centres: HSE06's median error in a coupling's size was 7%, with 65 within 30%. DD-PBE0's was 7%, r²SCAN's 10% and PBEsol's 19%. HSE06's median error in 16 measured quadrupole couplings' sizes was 8%, and 58 of 71 centres had the point group of their source's model. Signs weren't checked, and many of the measured values were read from abstracts or from others' tables. Another 8 measured centres have no finished calculation.", "known_error": "In tests in HSE06 on a few centres, the largest coupling of the atom with the most spin changed by up to 7% in a cell twice as large (5 centres, in SiC, AlN, Si₃N₄ and HfO₂), by up to 3% with a higher cutoff and finer grids (9 centres), and by under 1% when relaxed further (10). In the first two of those tests, weaker couplings changed by up to 11% and 6%. All of those were at the Γ point. For five more centres in smaller cells of InGaZnO₄, In₂O₃ and ZnO, three of them at a mean-value point, the higher cutoff and finer grids changed none by over 4%. In narrower gaps the spin reaches further, and the errors are larger: for Se⁺ in Si, in PBEsol, 512 sites on a mesh changed the nearest Si's coupling by about 20%, and a weaker one by over a factor of two. Each PAW file was tested on a few small radicals or free ions, against all-electron X2C in PySCF in the same functional, with the coupling's operator by our own code. Each isotope below has VASP's error in a for the worst test with s-like spin, and for the worst with pure p or d spin, whose a comes from polarisation alone, where there was such a test. Those errors are percentages of the all-electron HSE06 value, and a positive one lies on the side away from zero. With p or d spin, much of r²SCAN's and PBEsol's difference from HSE06 in a is this error in the core's treatment, so b and the atoms' spins compare the functionals more fairly. The field gradients weren't tested in that way. Quadrupole couplings of B, Zn, Ga, Ge and In may be somewhat off. Searching 61 defects again, with three times the random moves, found a lower state at 7 of their 183 stable charges (4%).", "definitions": "Couplings are for H = S·A·I, with the state's whole spin S, and include the sign of the isotope's magnetic moment. The isotropic part a is the contact term. The axial part b is half of the dipolar principal value of largest size, so an axial tensor has a + 2b along its axis and a − b across it. At g = 2, 28.0 MHz splits a line by 1 mT. Vzz is the electric field gradient's principal value of largest size, and η is |Vxx − Vyy|/|Vzz|. In the methods other than HSE06, b and Vzz are from the principal values whose axes lie nearest to HSE06's. An atom's spin is the net spin, in electrons, of all the space that is nearer to it than to any other atom, so a vacancy's is shared among its neighbours. The parts by angular momentum are those within its PAW sphere, which misses much of a diffuse orbital and can take in some of a neighbour's. Places are in Å from the defect's middle. They and the axes are in the Cartesian frame of the primitive cell below. A small v is a vacancy.", "notes": ["The quadrupole coupling of Al may be somewhat too small, through its PAW file."], "structure_in_HSE06": {"in_words": "One Al lies on a 6-fold site of Mg, with 6 O at 1.91 to 2.05 Å. A 6-fold site of Mg is empty, 2.91 Å from the Al.", "atoms_as_element_x_y_z_spin": ["Al 0.00 1.03 1.03 0.00", "O 0.00 1.18 -0.88 0.03", "O 0.00 -0.88 1.18 0.03", "O -1.97 1.07 1.07 0.00", "O 1.97 1.07 1.07 0.00", "O 0.00 1.09 3.07 0.00", "O 0.00 3.08 1.09 0.00", "O 2.10 -1.03 -1.02 0.80", "O -2.10 -1.03 -1.03 0.80", "O 0.00 -1.02 -3.24 0.06", "O 0.00 -3.25 -1.02 0.06", "Mg 0.00 -3.08 -3.08 0.00", "Mg 0.00 1.02 -3.09 0.00", "Mg 0.00 -3.09 1.02 0.00", "Mg 2.05 1.12 -1.03 0.00", "Mg -2.05 -1.03 1.11 0.00", "Mg 2.05 -1.03 1.11 0.00", "Mg -2.05 1.12 -1.03 0.00"]}, "spin_on_all_atoms_by_element": {"HSE06": {"Al": 0.0, "Mg": -0.03, "O": 2.03}, "DD-PBE0": {"Al": 0.0, "Mg": -0.02, "O": 2.02}, "r²SCAN": {"Al": 0.0, "Mg": -0.04, "O": 2.04}, "PBEsol": {"Al": 0.0, "Mg": -0.02, "O": 2.02}}, "isotopes": {"²⁷Al": {"I": "5/2", "γ/2π_MHz/T": 11.103, "Q_barn": 0.1466, "natural_abundance_percent": 100.0, "tests_on_radicals": {"with s-like spin": {"all_electron_a_in_HSE06_MHz": 640, "VASP's_error_percent": {"HSE06": -1, "r²SCAN": -5, "PBEsol": 0}}, "with pure p spin": {"all_electron_a_in_HSE06_MHz": -118, "VASP's_error_percent": {"HSE06": 4, "r²SCAN": 11, "PBEsol": -4}}, "VASP's_error_in_b_in_HSE06_percent": 0}}, "¹⁷O": {"I": "5/2", "γ/2π_MHz/T": -5.774, "Q_barn": -0.0256, "natural_abundance_percent": 0.038, "tests_on_radicals": {"with s-like spin": {"all_electron_a_in_HSE06_MHz": -275, "VASP's_error_percent": {"HSE06": 3, "r²SCAN": 15, "PBEsol": 6}}, "with pure p spin": {"all_electron_a_in_HSE06_MHz": -58.8, "VASP's_error_percent": {"HSE06": 5, "r²SCAN": 69, "PBEsol": 19}}, "VASP's_error_in_b_in_HSE06_percent": 2}}, "²⁵Mg": {"I": "5/2", "γ/2π_MHz/T": -2.608, "Q_barn": 0.199, "natural_abundance_percent": 10.0, "tests_on_radicals": {"with s-like spin": {"all_electron_a_in_HSE06_MHz": -177, "VASP's_error_percent": {"HSE06": 0, "r²SCAN": -6, "PBEsol": 0}}, "VASP's_error_in_b_in_HSE06_percent": 1}}}, "about_the_shells": "No symmetry was imposed on the runs. The approximate point group has those of the crystal's operations that keep the nearby atoms within 0.07 Å (0.2 Å in a flexible network, if its bonds match), and the main spins and their couplings within 15%, in HSE06 or on a mesh if one was run. Spins and tensors are averaged over it, since the supercell and its k-point often have less symmetry than the defect. Where they split like nuclei by more than that, the group found is too low. A shell is the nuclei of one element that lie about as far from the defect's middle and whose principal values match within about 5% of the largest, by symmetry or by chance. Its values are their mean, and its place, neighbours and axis are those of one of them. Only the defect's own atoms, those with the most spin and the most strongly coupled are given, and none that lies nearly as close to the defect's image in the next cell. The values are for one frozen structure, whose spin can be gathered on fewer atoms than ESR finds. A real centre that hops or tunnels between like distortions shows their average, and one on another of the host's sites may differ.", "approximate_point_group": "C2v", "shells": [{"nucleus": "²⁷Al", "count": 1, "role": "the defect's own", "place_Å": "0.00 1.03 1.03", "from_the_nearest_atom_with_the_most_spin_Å": 3.58, "neighbours": "6 O at 1.91 to 2.05 Å", "spin_on_each_atom": {"HSE06": -0.001, "DD-PBE0": -0.001, "r²SCAN": -0.001, "PBEsol": -0.001}, "isotropic_a_MHz": {"HSE06": -0.89, "DD-PBE0": -0.63, "r²SCAN": -1.76, "PBEsol": -2.0}, "axial_b_MHz": {"HSE06": 0.21, "DD-PBE0": 0.22, "r²SCAN": 0.18, "PBEsol": 0.14}, "principal_values_in_HSE06_MHz": [-1.25, -0.95, -0.46], "axis_of_b_in_HSE06": "0.00 0.71 0.71", "quadrupole_coupling_eQVzz/h_MHz": {"HSE06": -1.77, "DD-PBE0": -1.8, "r²SCAN": -1.68, "PBEsol": -1.74}, "η_in_HSE06": 0.42}, {"nucleus": "¹⁷O", "count": 2, "role": "the one with the most spin in HSE06", "place_Å": "-2.10 -1.03 -1.03", "neighbours": "5 Mg at 2.14 to 2.23 Å", "spin_on_each_atom": {"HSE06": 0.799, "DD-PBE0": 0.856, "r²SCAN": 0.633, "PBEsol": 0.485}, "spin_in_its_sphere_in_HSE06": {"s": 0.012, "p": 0.635}, "isotropic_a_MHz": {"HSE06": -23.3, "DD-PBE0": -26.3, "r²SCAN": -39.6, "PBEsol": -11.3}, "core's_part_of_a_in_HSE06_MHz": 49.6, "axial_b_MHz": {"HSE06": -59.1, "DD-PBE0": -62.9, "r²SCAN": -47.5, "PBEsol": -35.4}, "principal_values_in_HSE06_MHz": [-142, 35.9, 35.8], "axis_of_b_in_HSE06": "1.00 -0.02 -0.02", "quadrupole_coupling_eQVzz/h_MHz": {"HSE06": -14.9, "DD-PBE0": -16.0, "r²SCAN": -11.5, "PBEsol": -8.25}, "η_in_HSE06": 0.0}, {"nucleus": "¹⁷O", "count": 2, "place_Å": "0.00 -3.25 -1.02", "from_the_nearest_atom_with_the_most_spin_Å": 3.05, "neighbours": "5 Mg at 2.02 to 2.06 Å", "spin_on_each_atom": {"HSE06": 0.057, "DD-PBE0": 0.04, "r²SCAN": 0.099, "PBEsol": 0.115}, "spin_in_its_sphere_in_HSE06": {"s": 0.001, "p": 0.052}, "isotropic_a_MHz": {"HSE06": -3.26, "DD-PBE0": -3.25, "r²SCAN": -5.92, "PBEsol": -2.41}, "core's_part_of_a_in_HSE06_MHz": 4.14, "axial_b_MHz": {"HSE06": -2.62, "DD-PBE0": -1.96, "r²SCAN": -3.84, "PBEsol": -4.08}, "principal_values_in_HSE06_MHz": [-8.51, -3.15, 1.87], "quadrupole_coupling_eQVzz/h_MHz": {"HSE06": -0.65, "DD-PBE0": -0.66, "r²SCAN": -0.66, "PBEsol": -0.68}, "η_in_HSE06": 0.86}, {"nucleus": "¹⁷O", "count": 4, "place_Å": "-4.17 1.04 -1.01", "from_the_nearest_atom_with_the_most_spin_Å": 2.93, "neighbours": "6 Mg at 2.08 to 2.16 Å", "spin_on_each_atom": {"HSE06": 0.029, "DD-PBE0": 0.023, "r²SCAN": 0.037, "PBEsol": 0.04}, "spin_in_its_sphere_in_HSE06": {"s": 0.001, "p": 0.026}, "isotropic_a_MHz": {"HSE06": -1.18, "DD-PBE0": -1.4, "r²SCAN": -2.06, "PBEsol": -0.61}, "core's_part_of_a_in_HSE06_MHz": 2.13, "axial_b_MHz": {"HSE06": -2.66, "DD-PBE0": -2.23, "r²SCAN": -3.2, "PBEsol": -3.14}, "principal_values_in_HSE06_MHz": [-6.49, 1.49, 1.47], "axis_of_b_in_HSE06": "0.72 -0.70 -0.02", "quadrupole_coupling_eQVzz/h_MHz": {"HSE06": -0.72, "DD-PBE0": -0.65, "r²SCAN": -0.77, "PBEsol": -0.72}, "η_in_HSE06": 0.5}, {"nucleus": "¹⁷O", "count": 4, "place_Å": "4.18 -3.10 -1.03", "from_the_nearest_atom_with_the_most_spin_Å": 2.95, "neighbours": "6 Mg at 2.08 to 2.14 Å", "spin_on_each_atom": {"HSE06": 0.025, "DD-PBE0": 0.02, "r²SCAN": 0.033, "PBEsol": 0.036}, "spin_in_its_sphere_in_HSE06": {"p": 0.023}, "isotropic_a_MHz": {"HSE06": -1.0, "DD-PBE0": -1.17, "r²SCAN": -1.78, "PBEsol": -0.52}, "core's_part_of_a_in_HSE06_MHz": 1.88, "axial_b_MHz": {"HSE06": -2.36, "DD-PBE0": -1.98, "r²SCAN": -2.87, "PBEsol": -2.88}, "principal_values_in_HSE06_MHz": [-5.73, 1.37, 1.36], "axis_of_b_in_HSE06": "0.73 -0.68 0.01", "quadrupole_coupling_eQVzz/h_MHz": {"HSE06": -0.64, "DD-PBE0": -0.58, "r²SCAN": -0.68, "PBEsol": -0.66}, "η_in_HSE06": 0.62}, {"nucleus": "²⁵Mg", "count": 2, "place_Å": "-4.33 -1.03 -1.03", "from_the_nearest_atom_with_the_most_spin_Å": 2.23, "neighbours": "6 O at 2.01 to 2.23 Å", "spin_on_each_atom": {"HSE06": 0.008, "DD-PBE0": 0.01, "r²SCAN": 0.005, "PBEsol": 0.006}, "spin_in_its_sphere_in_HSE06": {"s": -0.002, "p": 0.001, "d": 0.003}, "isotropic_a_MHz": {"HSE06": 2.79, "DD-PBE0": 2.5, "r²SCAN": 2.28, "PBEsol": 1.4}, "axial_b_MHz": {"HSE06": -0.43, "DD-PBE0": -0.48, "r²SCAN": -0.33, "PBEsol": -0.26}, "principal_values_in_HSE06_MHz": [3.22, 3.22, 1.93], "axis_of_b_in_HSE06": "1.00 0.00 0.00", "quadrupole_coupling_eQVzz/h_MHz": {"HSE06": 6.35, "DD-PBE0": 7.11, "r²SCAN": 4.59, "PBEsol": 2.86}, "η_in_HSE06": 0.08}, {"nucleus": "²⁵Mg", "count": 4, "place_Å": "2.04 -3.17 -1.03", "from_the_nearest_atom_with_the_most_spin_Å": 2.15, "neighbours": "6 O at 2.04 to 2.15 Å", "spin_on_each_atom": {"HSE06": -0.005, "DD-PBE0": -0.005, "r²SCAN": -0.005, "PBEsol": -0.004}, "spin_in_its_sphere_in_HSE06": {"s": -0.001, "p": -0.001, "d": -0.001}, "isotropic_a_MHz": {"HSE06": 1.15, "DD-PBE0": 1.07, "r²SCAN": 1.19, "PBEsol": 1.11}, "axial_b_MHz": {"HSE06": -0.11, "DD-PBE0": -0.12, "r²SCAN": -0.06, "PBEsol": -0.04}, "principal_values_in_HSE06_MHz": [1.29, 1.23, 0.93], "axis_of_b_in_HSE06": "-0.02 1.00 0.00", "quadrupole_coupling_eQVzz/h_MHz": {"HSE06": 3.47, "DD-PBE0": 3.9, "r²SCAN": 2.25, "PBEsol": 1.19}, "η_in_HSE06": 0.49}, {"nucleus": "²⁵Mg", "count": 4, "place_Å": "-2.05 -1.03 1.11", "from_the_nearest_atom_with_the_most_spin_Å": 2.14, "neighbours": "6 O at 2.05 to 2.14 Å", "spin_on_each_atom": {"HSE06": -0.005, "DD-PBE0": -0.005, "r²SCAN": -0.005, "PBEsol": -0.003}, "spin_in_its_sphere_in_HSE06": {"s": -0.001, "p": -0.001, "d": -0.001}, "isotropic_a_MHz": {"HSE06": 1.07, "DD-PBE0": 1.03, "r²SCAN": 1.04, "PBEsol": 0.97}, "axial_b_MHz": {"HSE06": -0.11, "DD-PBE0": -0.12, "r²SCAN": -0.07, "PBEsol": -0.05}, "principal_values_in_HSE06_MHz": [1.2, 1.16, 0.84], "axis_of_b_in_HSE06": "-0.06 0.00 1.00", "quadrupole_coupling_eQVzz/h_MHz": {"HSE06": -2.84, "DD-PBE0": -3.05, "r²SCAN": -2.22, "PBEsol": -1.65}, "η_in_HSE06": 0.94}], "agreement_between_methods": {"about": "Each is against HSE06. The overlap is 1 − Σ|s − s′|/Σ(|s| + |s′|) over all atoms, and is 1 where their spins are the same. The counts and the mean are over the shells above that have a principal value of 5 MHz or more in HSE06, and the mean is of the changes' sizes, in the principal value whose axis lies nearest to that of HSE06's largest.", "DD-PBE0": {"overlap_of_the_atoms'_spins": 0.94, "shells_with_the_same_sign_of_a": "4 of 4", "same_strongest_shell": true, "mean_change_in_the_largest_principal_value_percent": 11}, "r²SCAN": {"overlap_of_the_atoms'_spins": 0.84, "shells_with_the_same_sign_of_a": "4 of 4", "same_strongest_shell": true, "mean_change_in_the_largest_principal_value_percent": 32}, "PBEsol": {"overlap_of_the_atoms'_spins": 0.7, "shells_with_the_same_sign_of_a": "4 of 4", "same_strongest_shell": true, "mean_change_in_the_largest_principal_value_percent": 21}}, "host_crystal": {"space_group": "Fm-3m", "primitive_cell_Å": ["2.1019 -2.1019 0.0000", "-2.1019 0.0000 -2.1019", "2.1019 2.1019 0.0000"], "supercell_matrix": [[1, 4, 5], [-1, -2, 3], [3, -2, -1]], "nearest_image_Å": 12.6}, "run_times": ["a rough start in PBEsol or PBEsol+U, an HSE06 relaxation, and the couplings in HSE06 and then in the three other methods, in VASP (159 atoms): 4,442 s on 16 vCPUs (AMD EPYC)."]}